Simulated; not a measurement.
{"formula": "C13H13F3O2", "space_group": "P-1", "property": "spin–orbit splittings at the band edges", "method": {"name": "r²SCAN with spin–orbit coupling", "program": "dft", "known_error": "In our tests on 11 semiconductors with no atom heavier than tellurium, r²SCAN's split-off energies were typically 5% under the measured ones (in Carrier and Wei, arXiv:cond-mat/0403409), while its gaps are usually too narrow, and its spin splittings have had only one test against measurement (Sakano et al., arXiv:1205.3005)."}, "notes": ["The bands, and so the gap, were made self-consistent with spin–orbit coupling, with no atom moved.", "The crystal has an inversion, which with time reversal keeps every level twofold, so no band's spins are split.", "Coordinates of k are in the reciprocal axes of the conventional cell.", "The remaining notes are on the crystal's structure and ground state.", "In a crystal of molecules, the gap in r²SCAN+rVV10 was typically 35 to 45% narrower than by G₀W₀ in our tests."], "structure": {"cell": {"a": 5.453, "b": 10.706, "c": 10.734, "alpha": 62.63, "beta": 89, "gamma": 82.02}, "sites": [["C", "2i", 0.0009, 0.196, 0.3288], ["C", "2i", 0.0439, 0.6582, 0.7174], ["C", "2i", 0.111, 0.3359, 0.9087], ["C", "2i", 0.1714, 0.8709, 0.703], ["C", "2i", 0.1768, 0.1833, 0.94], ["C", "2i", 0.262, 0.5769, 0.795], ["C", "2i", 0.262, 0.1565, 0.8189], ["C", "2i", 0.3238, 0.4204, 0.8371], ["C", "2i", 0.3887, 0.791, 0.7811], ["C", "2i", 0.3983, 0.3984, 0.7095], ["C", "2i", 0.4331, 0.6452, 0.8262], ["C", "2i", 0.444, 0.7763, 0.3771], ["C", "2i", 0.4761, 0.2408, 0.7526], ["H", "2i", 0.0544, 0.6212, 0.163], ["H", "2i", 0.0918, 0.3917, 0.3096], ["H", "2i", 0.0635, 0.3411, 1.0056], ["H", "2i", 0.1346, 0.9845, 0.6675], ["H", "2i", 0.1055, 0.1932, 0.7421], ["H", "2i", 0.1709, 0.1346, 0.3895], ["H", "2i", 0.2435, 0.4414, 0.6309], ["H", "2i", 0.2724, 0.9125, 0.1131], ["H", "2i", 0.3192, 0.0427, 0.8559], ["H", "2i", 0.3955, 0.4168, 0.1145], ["H", "2i", 0.4843, 0.3771, 0.9119], ["H", "2i", 0.5252, 0.8416, 0.8064], ["H", "2i", 0.4475, 0.5439, 0.3392], ["O", "2i", 0.1684, 0.0862, 0.0582], ["O", "2i", 0.3181, 0.8084, 0.1512], ["F", "2i", 0.2492, 0.7081, 0.4332], ["F", "2i", 0.3723, 0.277, 0.5217], ["F", "2i", 0.3751, 0.9131, 0.3461]], "relaxed_in": "r²SCAN+rVV10", "starting_structure": "a measured one from the Crystallography Open Database"}, "values": {"r²SCAN_gap_without_the_coupling_eV": 4.0, "r²SCAN_gap_with_the_coupling_eV": 4.0, "valence_top_at": "zone-boundary point k = (0, 0.5, 0.5)", "conduction_bottom_at": "zone-boundary point k = (0, 0.5, 0.5)", "valence_spin_splitting_meV": 0, "valence_spin_splitting_coefficient_α_eV_Å": 0, "conduction_spin_splitting_meV": 0, "conduction_spin_splitting_coefficient_α_eV_Å": 0}, "ground_state": {"method": "r²SCAN+rVV10", "program": "dft", "energy_above_hull_meV_per_atom": 194, "magnetic_order": "none"}, "notes_on_the_results": {"notes": ["Without the coupling, neither edge is a threefold level that lies clear of the other bands, so no split-off energy is given.", "The remaining notes are on the crystal's structure and ground state.", "Its volume ends 10% smaller than in the measured structure from which it began. The calculation leaves out thermal and zero-point expansion."]}, "run_times": {"this_property": ["r²SCAN single point, 2 runs (62 atoms): 16 s (16 k-points) and 41 s (90 k-points) on 16 vCPUs (Intel Xeon).", "r²SCAN single point with band energies, 2 runs (62 atoms, 16 k-points): 20 s (bands at 8 k-points) and 28 s (bands at 81 k-points) on 16 vCPUs (Intel Xeon).", "r²SCAN+SOC single point with band energies (62 atoms, 16 k-points, with a search for the band edges over many further k-points): 65 s on 16 vCPUs (Intel Xeon).", "Together these used 45 vCPU-minutes."]}}